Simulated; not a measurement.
{"formula": "CaAg8", "space_group": "I4/mmm", "property": "relaxed structure and formation energy", "method": {"name": "r²SCAN", "program": "dft", "known_error": "On alloys and other crystals with few anions or none in our tests, it missed measured formation enthalpies by 0.05 eV per atom and volumes by 1.5% on average. Its competing phases and elements may have used any of our builds. Put on one zero, their energies agreed within 0.13 meV per atom in nine of ten, but about one magnetic run in fifty ended in another state."}, "notes": ["A learned potential took the relaxation's first steps, and DFT finished it. No distortion of lower symmetry was looked for, except any that an order of spins or orbitals brings, so the crystal may be unstable against one.", "The hull is built from a list of measured and predicted phases of these elements, in the same method. Most of those were relaxed by a learned potential and then loosely by DFT, which in a few left the potential's cell as it was.", "In our tests the cohesive energies of 22 transition metals missed by 0.4 eV per atom on average, and a compound carries its elements' errors in proportion.", "The states at the Fermi level are averaged over about 0.1 eV.", "A label such as Ag1 counts that element's sites, in the structure's order.", "The formation energy is relative to fcc Ca and fcc Ag.", "Our list of phases has no other structure of this formula, so none was compared."], "structure": {"cell": {"a": 8.824, "c": 4.287}, "sites": [["Ca", "2a", 0, 0, 0], ["Ag", "8h", 0.3265, 0.3265, 0], ["Ag", "8i", 0.339, 0, 0]], "relaxed_in": "r²SCAN", "before_relaxation": {"source": "a calculated one from the Alexandria database", "space_group": "I4/mmm", "cell": {"a": 8.961, "c": 4.294}, "sites": [["Ca", "2a", 0, 0, 0], ["Ag", "8h", 0.3267, 0.3267, 0], ["Ag", "8i", 0.3383, 0, 0]]}}, "values": {"formation_energy_eV_per_atom": -0.05, "energy_above_hull_meV_per_atom": 59, "cohesive_energy_eV_per_atom": 2.83, "band_gap_eV": 0.0, "states_at_fermi_level_per_eV_per_atom": 0.37, "unenhanced_sommerfeld_coefficient_mJ_per_K2_per_mol_of_atoms": 0.87, "density_g_per_cm3": 8.98, "volume_Å3_per_atom": 18.54, "magnetic_order": "none", "dimensions_of_bonding": 3, "is_polar": false, "nearest_neighbours_Å": {"Ag–Ag": 2.84, "Ca–Ag": 2.99}, "neighbours": {"Ca": "12 Ag (4 at 2.99 and 8 at 3.05 Å) [cuboctahedron]", "Ag1": "10 Ag at 2.87 to 3.06 Å and 2 Ca at 3.05 Å [cuboctahedron]", "Ag2": "11 Ag at 2.84 to 3.01 Å and 1 Ca at 2.99 Å [cuboctahedron]"}, "lowest_mixture_of_other_formulas": [{"formula": "Ca2Ag7", "space_group": "Cmcm", "share_of_atoms": 0.5, "formation_energy_eV_per_atom": -0.218, "structure_is_from": "the Materials Project"}, {"formula": "Ag", "share_of_atoms": 0.5}], "energy_above_that_mixture_meV_per_atom": 59}, "notes_on_the_results": {"notes": ["The relaxed crystal is itself among the listed phases, one from Alexandria.", "No lower state came from starting with parallel spins."]}, "run_times": {"relaxation_and_ground_state": ["The learned potential PET-MAD, first guess at the structure, which DFT may not use (9 atoms): 10 s on 4 vCPUs (AMD EPYC).", "r²SCAN single point, 5 runs (9 atoms): from 8 s (180 k-points, light settings) to 19 s (648 k-points) on 4 vCPUs (AMD EPYC), summing to 70 s.", "r²SCAN relaxation, 2 runs (9 atoms, 4 steps): 6 s (320 k-points) and 10 s (648 k-points) on 16 vCPUs (AMD EPYC).", "r²SCAN single point with band energies (9 atoms, 320 k-points, bands at 140 k-points): 12 s on 16 vCPUs (AMD EPYC).", "Together these used 13 vCPU-minutes."]}}